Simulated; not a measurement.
{"step": "HMe-amd* → Me-amd* + H*", "abbreviations": {"HMe-amd": "N,N'-dimethylacetamidine, C4H10N2", "Me-amd": "N,N'-dimethylacetamidinate, C4H9N2"}, "face": "δ-Ni₂Si(100)", "about": "Part of a network of reactions for the thermal atomic layer deposition of Ni2Si on itself. The slab was cut from the crystal at rev-vdW-DF2's lattice (a = 5.016, b = 3.715, c = 7.040 Å), and is 6.9 Å thick, with its lowest 44% of atoms held and Ni outermost. In rev-vdW-DF2 it had the lowest surface energy, by only 1 to 3%, of 57 endings of 9 low-index faces that aren't polar, each in its smallest cell, at chemical potentials midway between those of the film's equilibria with its two neighbouring solids. In rev-vdW-DF2's tests of this slab with Cl, CO and an adatom, a finer k-mesh than the energies' moved an energy of adsorption by up to 0.007 eV (0.5%), a wider cell (where the site was the same) by 0.009 eV (0.7%), and more held layers by 0.07 eV (5.0%), where the percentages are of those energies' mean size. The film is taken to be this form of the crystal, though it may grow in another, or be amorphous.", "method": "Plane-wave PAW DFT in our DFT code. rev-vdW-DF2 made the structures and vibrations, from starts that learned potentials proposed, and r²SCAN+rVV10, optB88-vdW and RPBE are single points on those structures. optB88-vdW is close kin to rev-vdW-DF2, so their agreement shows little, and RPBE has no dispersion, so it binds large fragments too weakly. A star marks what is adsorbed. Each fragment is alone in its cell on a clean face, where a film that grows is crowded and rough. Energies are electronic, with no zero-point energy unless they say so. The slab is Ni48Si24, with its lowest 32 atoms held, in a cell of 1.05 nm² by 25 Å, with a dipole correction. Its k-mesh is 2×2 shifted for structures and 3×3 for energies, which are extrapolated from a Gaussian smearing of 0.2 eV. Each energy had a search for lower electronic states. rev-vdW-DF2's also tested for a magnet, and the other methods have spin only where it found one. Wavenumbers are with the slab held still, so by the reduced mass the stretch of a bond to one of its atoms is too low, by up to about half where that atom is much the lighter. Reactants and products are each at their lowest found, and apart, from runs that aren't among those timed here. Free molecules and solids were relaxed in rev-vdW-DF2 too, in cells and meshes of their own, and each method has one cutoff for them and the slab. Atoms count as bonded within 1.22 times the sum of their covalent radii plus 0.1 Å, and hollows of different stacking aren't told apart.", "search": "The learned potential PET-MAD began 18 scans and 40 guesses with the bonds half made, and refined the lowest, which it also tried at 24 other places. Another learned potential climbed from 32 copies of the lowest tops. DFT tried 2 of the lowest paths, and a lower one may exist. Moves between sites and conformers are taken to be faster than the step. One calculator jumped between all these structures, which is the likely cause of any warning on its trajectory's energy.", "known_errors": ["Against 15 barriers of small molecules on Ru, Rh, Ir and NiAl, derived from measurements (three are those of functionals that match molecular beams, one of them RPBE), the mean absolute error was 0.41 eV (46% of the mean size) in rev-vdW-DF2, 0.50 (55%) in r²SCAN+rVV10, 0.35 (39%) in optB88-vdW and 0.16 (18%) in RPBE. On average rev-vdW-DF2 put the 7 from the gas 0.56 eV (77%) too low, the 5 splittings on the surface 0.29 eV (31%) too low and the 3 recombinations 0.28 eV (22%) too high. In rev-vdW-DF2, 29 differences between them of over 0.2 eV (0.87 on average) were 58% off, and 86% had the right sign. So rev-vdW-DF2 missed our pass mark (0.2 eV and 25%, with differences under 50% off and 85% right in sign). RPBE met it. Trends between faces are barely tested. No measured case had a halogen, a precursor or a large ligand, or was on Mo or a silicide.", "A random 162 steps were searched again on PET-MAD alone, about three times as hard and from another seed. In rev-vdW-DF2 its top was over 0.1 eV lower (about 14% of a typical barrier) in 24, and that much higher in 11. Only 10 of the lower ones were converged saddles that lead to the products, and those were at most 0.5 eV lower.", "As a test of the program alone, VASP made r²SCAN+rVV10 single points on the same structures for 1099 steps of smaller fragments without spin. Its barriers differed from our DFT code's by a mean 0.004 eV (0.6% of their mean size), and by at most 0.03."], "outcome": "The top is a saddle that was converged on DFT's forces, with a negative curvature along its mode. DFT relaxations from its two sides gave the structures before and after it. Those could stop at 0.05 eV/Å, so either may be a shelf and no true minimum.", "top_above_the_reactants_eV": {"rev-vdW-DF2": 0.92, "r²SCAN+rVV10": 0.92, "optB88-vdW": 0.99, "RPBE": 0.83, "range": "0.16 eV, 17% of their mean size (0.07 eV without RPBE)"}, "top_above_the_free_molecule_eV": {"rev-vdW-DF2": -1.06, "r²SCAN+rVV10": -1.31, "optB88-vdW": -1.01, "RPBE": 0.11, "range": "1.42 eV, 163% of their mean size (0.30 eV without RPBE)", "signs": "differ, but only by RPBE's"}, "reaction_energy_eV": {"rev-vdW-DF2": 0.08, "r²SCAN+rVV10": 0.05, "optB88-vdW": 0.1, "RPBE": 0.09, "range": "0.05 eV, of values near zero (0.05 eV without RPBE)", "signs": "agree"}, "rates": {"about": "By transition-state theory, at kT/h over the highest in free energy of the top and the two sides, with no tunnelling, diffusion or count of equivalent paths. Where two fragments meet, a constant is per site, and is to be multiplied by both coverages. The adsorbate's atoms vibrate harmonically on a rigid slab, with imaginary modes and those under 50 cm⁻¹ raised to that, which understates the entropy of what is loosely bound.", "°C": [200, 300, 400], "forward": {"rev-vdW-DF2_zero_point_change_to_the_top_eV": -0.2, "rev-vdW-DF2_prefactor_over_the_top_at_300_°C_per_s": "1.3e+13", "log10_rate_constant_per_s": {"rev-vdW-DF2": [5.4, 6.8, 7.8], "r²SCAN+rVV10": [5.4, 6.8, 7.8], "optB88-vdW": [4.6, 6.1, 7.2], "RPBE": [6.4, 7.6, 8.5], "range": [1.8, 1.5, 1.3], "range_without_RPBE": [0.8, 0.7, 0.6]}}, "backward": {"rev-vdW-DF2_zero_point_change_to_the_top_eV": -0.04, "rev-vdW-DF2_prefactor_over_the_top_at_300_°C_per_s": "1.1e+13", "log10_rate_constant_per_s": {"rev-vdW-DF2": [4.4, 5.9, 7.0], "r²SCAN+rVV10": [4.1, 5.7, 6.8], "optB88-vdW": [3.8, 5.5, 6.6], "RPBE": [5.5, 6.8, 7.8], "range": [1.7, 1.3, 1.2], "range_without_RPBE": [0.6, 0.4, 0.4]}}, "from_the_gas": {"about": "Of an ideal gas that is trapped at every collision, and then either leaves or takes this step, on 15 sites a nm².", "collisions_per_site_and_s_at_10_Pa": [8700.0, 7900.0, 7300.0], "log10_chance_per_collision": {"rev-vdW-DF2": [0.0, 0.0, 0.0], "r²SCAN+rVV10": [0.0, 0.0, 0.0], "optB88-vdW": [0.0, 0.0, 0.0], "RPBE": [-5.6, -5.5, -5.4], "range": [5.6, 5.5, 5.4], "range_without_RPBE": [0.0, 0.0, 0.0]}}}, "in_rev-vdW-DF2": {"apart": {"HMe-amd*": "N to 1 Ni (×2)", "Me-amd*": "N to 1 Ni; N to 1 Si", "H*": "H to 2 Ni"}, "along_the_path": {"before": {"eV_against_the_top_on_the_structures_mesh": -0.87, "parting_N11–H12_Å": 1.03, "bonded": "N to 1 Ni (×2)"}, "top": {"eV_against_the_top_on_the_structures_mesh": 0.0, "parting_N11–H12_Å": 1.46, "bonded": "N to 1 Ni (×2); H to 1 Ni"}, "after": {"eV_against_the_top_on_the_structures_mesh": -0.65, "parting_N11–H12_Å": 2.59, "bonded": "N to 1 Ni (×2); H to 2 Ni"}}, "at_the_top": {"bonds_to_the_slab_Å": {"N5–Ni(s)": [1.92], "N11–Ni(s)": [2.0], "H12–Ni(s)": [1.67]}, "own_bonds_Å": {"C1–N5": 1.47, "N5–C6": 1.32, "C6–C7": 1.51, "C6–N11": 1.36, "N11–C13": 1.47}, "bader_charge_e": -0.25, "bader_charges_e": {"C1": 0.32, "N5": -1.09, "C6": 1.01, "C7": 0.02, "N11": -1.04, "C13": 0.33}, "work_function_eV": {"clean": 4.95, "with_it": 3.71}, "d_band_centre_of_the_bonded_atoms_when_clean_eV": -1.34, "largest_move_of_a_slab_atom_Å": 0.39, "wavenumbers_cm-1": "1181i 28 54 69 95 110 194 208 220 243 256 316 360 453 503 561 613 777 824 961 1001 1018 1069 1090 1103 1116 1135 1227 1328 1352 1377 1406 1413 1430 1438 1444 1453 1468 1507 2904 2914 2948 2963 2975 3010 3010 3036 3078", "structure_Å": "C1 0.00 0.00 2.73; H2 -0.70 -0.71 3.21; H3 0.64 -0.59 2.06; H4 0.64 0.46 3.50; N5 -0.72 1.01 1.93; C6 -1.45 1.90 2.57; C7 -1.55 1.85 4.08; H8 -1.35 0.84 4.46; H9 -0.82 2.53 4.55; H10 -2.54 2.15 4.43; N11 -2.14 2.90 1.95; H12 -1.45 3.65 0.90; C13 -2.83 3.90 2.78; H14 -2.21 4.26 3.62; H15 -3.78 3.50 3.17; H16 -3.07 4.76 2.14; Ni(s) -0.29 0.72 0.07; Ni(s) -2.75 3.03 0.06"}}, "notes": ["No barrier was sought between the gas and its adsorbed state."], "run_times": ["a search for a fragment's poses with the learned potential PET-MAD (88 atoms): 581 s on 16 vCPUs (AMD EPYC).", "a search for a step's saddles with the learned potential PET-MAD (88 atoms): 531 s on 16 vCPUs (AMD EPYC).", "rev-vdW-DF2 search for a saddle and its ends in our DFT code, with the learned potential PET-MAD choosing the steps (88 atoms): 618 s on 16 vCPUs (AMD EPYC).", "rev-vdW-DF2 relaxation of a slab in our DFT code (72 atoms): 23 s on 16 vCPUs (AMD EPYC).", "rev-vdW-DF2 single point on a slab in our DFT code, with a search for lower electronic states, 3 runs (72 to 88 atoms): 17 to 523 s each on 16 vCPUs (AMD EPYC, Intel Xeon).", "r²SCAN+rVV10 single point on a slab in our DFT code, with a search for lower electronic states, 2 runs (72 to 88 atoms): 100 to 148 s each on 16 vCPUs (AMD EPYC).", "optB88-vdW single point on a slab in our DFT code, with a search for lower electronic states, 2 runs (72 to 88 atoms): 37 to 105 s each on 16 vCPUs (AMD EPYC, Intel Xeon).", "RPBE single point on a slab in our DFT code, with a search for lower electronic states, 2 runs (72 to 88 atoms): 30 to 45 s each on 16 vCPUs (AMD EPYC).", "searches for saddles and their ends with a learned potential, and not DFT (88 atoms): 7 s on one shared H100.", "rev-vdW-DF2 force constants of an adsorbate by finite differences in our DFT code, 3 runs (88 atoms): 443 to 933 s each on 16 vCPUs (AMD EPYC, Intel Xeon)."]}